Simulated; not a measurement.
{"formula": "LiBiO2", "space_group": "P4/nmm", "property": "lattice thermal conductivity", "of": {"temperature_K": 300}, "method": {"name": "harmonic phonons by finite displacements in r²SCAN+rVV10", "program": "Our DFT code for the forces and phonopy 4.13 for the interpolation, with our own scripts for the force constants and sums", "known_error": "In our tests of r²SCAN, 11 of 136 crystals with a measured structure had an imaginary mode, and in 7 crystals whose lowest mode was at 20i to 73i cm⁻¹, VASP's lay within 9 cm⁻¹ of it."}, "notes": ["The vibrations are calculated without spin–orbit coupling, which can shift them with such heavy atoms.", "The remaining notes are on the crystal's structure and ground state.", "A real form can lie above another if it is made at high pressure or temperature. DFT can also misrank two forms, as r²SCAN puts rutile above anatase, and hcp Co above bcc.", "The gap in r²SCAN+rVV10 is typically 20 to 30% too narrow, by our tests.", "With spin–orbit coupling a gap in r²SCAN+rVV10 is usually too narrow, so it needn't be nearer the real one than the gap without."], "structure": {"origin_choice": 2, "cell": {"a": 3.431, "c": 9.322}, "sites": [["Li", "2a", 0.75, 0.25, 0], ["Bi", "2c", 0.25, 0.25, 0.3125], ["O", "2c", 0.25, 0.25, 0.0955], ["O", "2c", 0.25, 0.25, 0.6861]], "relaxed_in": "r²SCAN+rVV10", "starting_structure": "a calculated one from the Materials Project"}, "values": {"conductivity_W_per_m_K": null}, "ground_state": {"method": "r²SCAN+rVV10", "program": "our DFT code", "energy_above_hull_meV_per_atom": 61, "magnetic_order": "none"}, "notes_on_the_results": {"notes": ["No conductivity was calculated, since the Boltzmann equation needs every phonon to be real.", "There are imaginary modes at 10 of the 12 wavevectors that were calculated. The lowest calculated mode is 268i cm⁻¹ at A. It has 96% of its kinetic energy on O, and moves the atoms mostly perpendicular to c. O moves furthest. So the crystal would distort at 0 K.", "The remaining notes are on the crystal's structure and ground state.", "The crystal lies 61 meV per atom above another structure of this formula, one from the Materials Project in space group C2/c."]}, "run_times": {"this_property": ["Our DFT code, r²SCAN+rVV10 single point (8 atoms, 256 k-points): 12 s on 4 vCPUs (Intel Xeon).", "Our DFT code, r²SCAN+rVV10 single point, 46 runs: from 9 s (8 atoms, 256 k-points) to 65 s (32 atoms, 64 k-points) on 16 vCPUs, summing to 20 min.", "Our DFT code, r²SCAN DFPT permittivity and Born charges with their ground state (8 atoms, 196 k-points, 980-point k-mesh for the density and further k-points of its own for the field's response): 33 s on 16 vCPUs (Intel Xeon).", "phonopy, phonon spectrum and thermal properties from given force constants (8 atoms): 2 s on 4 vCPUs (AMD EPYC).", "phonopy, phonon density of states from given force constants (8 atoms): 1 s on 4 vCPUs (AMD EPYC).", "Together these used 5.4 vCPU-hours."]}}